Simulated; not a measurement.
{"formula": "CdSeO3", "space_group": "Pnma", "property": "infrared spectrum", "method": {"name": "r²SCAN, from the harmonic vibrations at Γ and the Born charges", "program": "dft", "known_error": "In our tests of r²SCAN on 200 measured infrared and Raman lines of 41 crystals, half of the frequencies were within 1.6% and nine in ten within 7%, soft ones worst, but no intensity was compared with a measurement."}, "notes": ["By symmetry, the optical modes are 7Ag + 5B1g + 7B2g + 5B3g, seen in Raman spectra alone; 9B1u + 7B2u + 9B3u, seen in infrared spectra alone; and 8Au, seen in neither.", "Only a few kinds of bond are examined in naming a mode's motion, so it may also stretch others.", "The lines are at their harmonic, transverse frequencies. Stability away from Γ wasn't calculated. Intensities are areas, averaged over directions and for a mole of the formula as it's written. A relative one has the largest as 100, and is null where symmetry forbids the line. Brackets give the direction of the field that is absorbed. Only the main shares of the kinetic energy are given.", "The remaining notes are on the crystal's structure and ground state.", "The gap in r²SCAN is typically 20 to 30% too narrow, by our tests."], "caution": "Some of these results are doubtful; see the notes after them.", "structure": {"cell": {"a": 6.325, "b": 8.119, "c": 5.306}, "sites": [["Cd", "4a", 0, 0, 0], ["Se", "4c", 0.0293, 0.25, 0.4831], ["O", "4c", 0.0893, 0.25, 0.7971], ["O", "8d", 0.175, 0.0872, 0.3693]], "relaxed_in": "r²SCAN", "starting_structure": "a measured one from the Crystallography Open Database"}, "values": {"infrared_active_lines": 25, "strongest_line_cm-1": 663, "its_intensity_km_per_mol": 738, "total_intensity_km_per_mol": 2606, "highest_polar_longitudinal_frequency_cm-1": 797, "lines": [{"frequency_cm-1": 59, "symmetry": "B2u (∥ b)", "relative_intensity": 0, "raman_active": false, "kinetic_energy": "Cd 84%"}, {"frequency_cm-1": 71, "symmetry": "Au", "relative_intensity": null, "raman_active": false, "kinetic_energy": "Cd 82%"}, {"frequency_cm-1": 78, "symmetry": "B3u (∥ a)", "relative_intensity": 0, "raman_active": false, "kinetic_energy": "Cd 65%, Se 24%"}, {"frequency_cm-1": 90, "symmetry": "Au", "relative_intensity": null, "raman_active": false, "kinetic_energy": "Cd 80%, O 17%"}, {"frequency_cm-1": 91, "symmetry": "B1u (∥ c)", "relative_intensity": 0, "raman_active": false, "kinetic_energy": "Cd 62%, Se 29%"}, {"frequency_cm-1": 111, "symmetry": "Au", "relative_intensity": null, "raman_active": false, "kinetic_energy": "Cd 77%, Se 20%"}, {"frequency_cm-1": 114, "symmetry": "B2u (∥ b)", "relative_intensity": 3, "raman_active": false, "kinetic_energy": "Cd 81%"}, {"frequency_cm-1": 115, "symmetry": "B3g", "relative_intensity": null, "raman_active": true, "kinetic_energy": "Se 69%, O 31%", "motion": "shifts SeO₃ groups"}, {"frequency_cm-1": 121, "symmetry": "Ag", "relative_intensity": null, "raman_active": true, "kinetic_energy": "Se 64%, O 36%", "motion": "shifts SeO₃ groups"}, {"frequency_cm-1": 127, "symmetry": "B1u (∥ c)", "relative_intensity": 0, "raman_active": false, "kinetic_energy": "Cd 95%"}, {"frequency_cm-1": 129, "symmetry": "Au", "relative_intensity": null, "raman_active": false, "kinetic_energy": "O 78%"}, {"frequency_cm-1": 132, "symmetry": "B2g", "relative_intensity": null, "raman_active": true, "kinetic_energy": "Se 71%, O 29%", "motion": "shifts SeO₃ groups"}, {"frequency_cm-1": 134, "symmetry": "B1g", "relative_intensity": null, "raman_active": true, "kinetic_energy": "Se 66%, O 34%", "motion": "shifts SeO₃ groups"}, {"frequency_cm-1": 135, "symmetry": "B2u (∥ b)", "relative_intensity": 15, "raman_active": false, "kinetic_energy": "Cd 54%, O 42%"}, {"frequency_cm-1": 140, "symmetry": "B3u (∥ a)", "relative_intensity": 10, "raman_active": false, "kinetic_energy": "Cd 49%, Se 27%, O 24%"}, {"frequency_cm-1": 143, "symmetry": "B3u (∥ a)", "relative_intensity": 0, "raman_active": false, "kinetic_energy": "Cd 84%"}, {"frequency_cm-1": 147, "symmetry": "Ag", "relative_intensity": null, "raman_active": true, "kinetic_energy": "Se 60%, O 40%", "motion": "shifts SeO₃ groups"}, {"frequency_cm-1": 149, "symmetry": "B1u (∥ c)", "relative_intensity": 14, "raman_active": false, "kinetic_energy": "Cd 55%, Se 28%, O 17%"}, {"frequency_cm-1": 176, "symmetry": "B2g", "relative_intensity": null, "raman_active": true, "kinetic_energy": "Se 64%, O 36%", "motion": "shifts SeO₃ groups"}, {"frequency_cm-1": 177, "symmetry": "Au", "relative_intensity": null, "raman_active": false, "kinetic_energy": "Cd 43%, Se 32%, O 24%"}, {"frequency_cm-1": 181, "symmetry": "B1u (∥ c)", "relative_intensity": 2, "raman_active": false, "kinetic_energy": "Se 38%, O 38%, Cd 23%", "motion": "shifts SeO₃ groups"}, {"frequency_cm-1": 182, "symmetry": "B3u (∥ a)", "relative_intensity": 0, "raman_active": false, "kinetic_energy": "Cd 39%, Se 38%, O 23%", "motion": "shifts SeO₃ groups"}, {"frequency_cm-1": 190, "symmetry": "B2u (∥ b)", "relative_intensity": 0, "raman_active": false, "kinetic_energy": "O 54%, Se 23%, Cd 22%", "motion": "turns SeO₃ groups"}, {"frequency_cm-1": 200, "symmetry": "Ag", "relative_intensity": null, "raman_active": true, "kinetic_energy": "O 77%, Se 23%", "motion": "turns SeO₃ groups"}, {"frequency_cm-1": 231, "symmetry": "B3g", "relative_intensity": null, "raman_active": true, "kinetic_energy": "O 98%", "motion": "turns SeO₃ groups"}, {"frequency_cm-1": 238, "symmetry": "B1g", "relative_intensity": null, "raman_active": true, "kinetic_energy": "O 87%", "motion": "turns SeO₃ groups"}, {"frequency_cm-1": 249, "symmetry": "B3u (∥ a)", "relative_intensity": 0, "raman_active": false, "kinetic_energy": "O 70%, Se 18%", "motion": "turns SeO₃ groups"}, {"frequency_cm-1": 250, "symmetry": "B2g", "relative_intensity": null, "raman_active": true, "kinetic_energy": "O 79%, Se 21%", "motion": "turns SeO₃ groups"}, {"frequency_cm-1": 262, "symmetry": "B1u (∥ c)", "relative_intensity": 13, "raman_active": false, "kinetic_energy": "O 71%, Cd 16%", "motion": "turns SeO₃ groups"}, {"frequency_cm-1": 267, "symmetry": "B1g", "relative_intensity": null, "raman_active": true, "kinetic_energy": "O 99%", "motion": "turns SeO₃ groups"}, {"frequency_cm-1": 294, "symmetry": "B2u (∥ b)", "relative_intensity": 12, "raman_active": false, "kinetic_energy": "O 85%", "motion": "turns SeO₃ groups"}, {"frequency_cm-1": 297, "symmetry": "Au", "relative_intensity": null, "raman_active": false, "kinetic_energy": "O 90%", "motion": "turns SeO₃ groups"}, {"frequency_cm-1": 341, "symmetry": "B1u (∥ c)", "relative_intensity": 6, "raman_active": false, "kinetic_energy": "O 86%", "motion": "bends SeO₃ groups"}, {"frequency_cm-1": 347, "symmetry": "B3u (∥ a)", "relative_intensity": 3, "raman_active": false, "kinetic_energy": "O 86%", "motion": "bends SeO₃ groups"}, {"frequency_cm-1": 363, "symmetry": "Ag", "relative_intensity": null, "raman_active": true, "kinetic_energy": "O 92%", "motion": "bends SeO₃ groups"}, {"frequency_cm-1": 372, "symmetry": "B3g", "relative_intensity": null, "raman_active": true, "kinetic_energy": "O 95%", "motion": "turns SeO₃ groups"}, {"frequency_cm-1": 375, "symmetry": "B2g", "relative_intensity": null, "raman_active": true, "kinetic_energy": "O 94%", "motion": "bends SeO₃ groups"}, {"frequency_cm-1": 403, "symmetry": "B3g", "relative_intensity": null, "raman_active": true, "kinetic_energy": "O 97%", "motion": "bends SeO₃ groups"}, {"frequency_cm-1": 405, "symmetry": "B1g", "relative_intensity": null, "raman_active": true, "kinetic_energy": "O 99%", "motion": "bends SeO₃ groups"}, {"frequency_cm-1": 418, "symmetry": "Au", "relative_intensity": null, "raman_active": false, "kinetic_energy": "O 97%", "motion": "bends SeO₃ groups"}, {"frequency_cm-1": 437, "symmetry": "B2u (∥ b)", "relative_intensity": 13, "raman_active": false, "kinetic_energy": "O 95%", "motion": "bends SeO₃ groups"}, {"frequency_cm-1": 438, "symmetry": "Ag", "relative_intensity": null, "raman_active": true, "kinetic_energy": "O 84%, Se 16%", "motion": "bends SeO₃ groups"}, {"frequency_cm-1": 457, "symmetry": "B3u (∥ a)", "relative_intensity": 28, "raman_active": false, "kinetic_energy": "O 85%", "motion": "bends SeO₃ groups"}, {"frequency_cm-1": 469, "symmetry": "B1u (∥ c)", "relative_intensity": 13, "raman_active": false, "kinetic_energy": "O 86%", "motion": "bends SeO₃ groups"}, {"frequency_cm-1": 481, "symmetry": "B2g", "relative_intensity": null, "raman_active": true, "kinetic_energy": "O 90%", "motion": "bends SeO₃ groups"}, {"frequency_cm-1": 652, "symmetry": "B3g", "relative_intensity": null, "raman_active": true, "kinetic_energy": "O 79%, Se 21%", "motion": "stretches Se–O antisymmetrically"}, {"frequency_cm-1": 663, "symmetry": "B2u (∥ b)", "relative_intensity": 100, "raman_active": false, "kinetic_energy": "O 82%, Se 17%", "motion": "stretches Se–O antisymmetrically"}, {"frequency_cm-1": 673, "symmetry": "Ag", "relative_intensity": null, "raman_active": true, "kinetic_energy": "O 81%, Se 19%", "motion": "stretches Se–O antisymmetrically"}, {"frequency_cm-1": 679, "symmetry": "Au", "relative_intensity": null, "raman_active": false, "kinetic_energy": "O 83%, Se 17%", "motion": "stretches Se–O antisymmetrically"}, {"frequency_cm-1": 687, "symmetry": "B1u (∥ c)", "relative_intensity": 92, "raman_active": false, "kinetic_energy": "O 81%, Se 19%", "motion": "stretches Se–O antisymmetrically"}, {"frequency_cm-1": 688, "symmetry": "B2g", "relative_intensity": null, "raman_active": true, "kinetic_energy": "O 82%, Se 18%", "motion": "stretches Se–O antisymmetrically"}, {"frequency_cm-1": 703, "symmetry": "B3u (∥ a)", "relative_intensity": 5, "raman_active": false, "kinetic_energy": "O 80%, Se 19%", "motion": "stretches Se–O antisymmetrically"}, {"frequency_cm-1": 747, "symmetry": "B1g", "relative_intensity": null, "raman_active": true, "kinetic_energy": "O 81%, Se 19%", "motion": "stretches Se–O antisymmetrically"}, {"frequency_cm-1": 770, "symmetry": "Ag", "relative_intensity": null, "raman_active": true, "kinetic_energy": "O 90%", "motion": "stretches Se–O symmetrically"}, {"frequency_cm-1": 772, "symmetry": "B2g", "relative_intensity": null, "raman_active": true, "kinetic_energy": "O 89%", "motion": "stretches Se–O symmetrically"}, {"frequency_cm-1": 773, "symmetry": "B3u (∥ a)", "relative_intensity": 19, "raman_active": false, "kinetic_energy": "O 90%", "motion": "stretches Se–O symmetrically"}, {"frequency_cm-1": 790, "symmetry": "B1u (∥ c)", "relative_intensity": 0, "raman_active": false, "kinetic_energy": "O 89%", "motion": "stretches Se–O symmetrically"}]}, "ground_state": {"method": "r²SCAN", "program": "dft", "energy_above_hull_meV_per_atom": 0, "magnetic_order": "none"}, "notes_on_the_results": {"notes": ["The second strongest line, at 687 cm⁻¹, is 92% as strong as the strongest, so a small error could make them change places.", "The Born charges, as means over directions and each element's atoms, are 2.64 for Cd, 2.77 for Se and −1.80 for O. A line's dipole needn't follow from the mean Born charges, since their principal values run from 1.56 to 3.38 for Se and from −2.84 to −1.02 for O."]}, "run_times": {"this_property": ["r²SCAN DFPT Γ-point phonons, permittivity and Born charges with their ground state (20 atoms, 36 k-points, further k-points of its own for the field's response): 48 s on 16 vCPUs (AMD EPYC)."]}}